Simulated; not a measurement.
{"material": "amorphous AlN", "defect": "Au in place of Al", "method": "These results are calculated by density functional theory, in the hybrid HSE06 unless a key names another functional. The film is modelled by 6 periodic cells, with no surface, which were chosen from 12 for a low energy and a wide gap. First the learned potential PET-MAD-S 1.6 quenched them from the melt at about 100 K/ps, with springs to keep hot anions from pairing. r²SCAN then aged each by keeping whichever of over 100 local disturbances lowered it, and r²SCAN+rVV10 relaxed it to zero stress. Plain r²SCAN then relaxed its atoms once more. Each site is a random Al atom of a cell. The film only relaxes about the defect, and isn't melted or annealed with it, so an impurity that was there during growth may be bonded otherwise. Our plane-wave PAW DFT code relaxed each charge at fixed volume and spin, first in r²SCAN (500 eV) from distorted starts and from the neighbouring charges' structures, and then in HSE06 (450 eV) from the best of those, at the k-point (¼, ¼, ¼), with Γ too for the band edges. Spin–orbit coupling and zero-point motion are left out. Charged cells have Kumagai and Oba's correction, and vertical levels that of Gake et al., both in our own code, with the film's dielectric constants from perturbation theory in r²SCAN, at Γ in one to three of its cells.", "known_error": "In our tests, mostly on vacancies, H and main-group guests in oxides and nitrides, a site's thermodynamic level in HSE06 moved by 0.05 eV in VASP at the same structures (root mean square), by 0.2 in a cell four times as large, and by 0.2 with 60% more starts, which moved a mean of six sites by 0.1. Most hardly moved, and a few by 1 eV or more. Those starts moved HSE06's vertical levels by 0.4 eV, and formation energies in both HSE06 and r²SCAN by 0.2, apart from two sites in Si₃N₄. Where we compared them, HSE06's gaps of such cells lay from about 1.5 eV under measured ones (SiO₂ and AlN) to about 1 over (Nb₂O₅), so whether a level near an edge is in a real film's gap isn't settled.", "check_against_measurements": "We found no measured level of an identified defect in an amorphous nitride. In HSE06, eleven vertical levels in amorphous oxides were 0.9 eV from measured absorption, photoemission and detrapping energies (root mean square), which misses our bar of 0.6, though an absorption also has the attraction that these leave out. The error in a change was 1.2 eV, against 2.1 for predicting none. HSE06's thermodynamic levels in two silicate glasses failed against redox potentials in melts: under 80% of pairs were in order, and changes were worse than predicting none. A melt compensates each charge and these cells don't, and the errors follow the defect's charge, by about 1 eV for each unit.", "definitions": "A level is the Fermi level at which two relaxed charges are equal in energy, whatever barrier lies between them. A vertical level keeps the atoms of its first charge, and has no attraction between electron and hole. Each method's edges are its own highest filled and lowest empty levels of the same cell with nothing added. They can be tail states, and they and the film's own traps can lie on the miscoordinated atoms that a fast quench leaves. U is the level at which a charge gains an electron less that at which it loses one. It is given only at sites where every carrier is on or beside the defect, and the spin on the Au changes in both steps with no bond between anions made or broken, so its mean needn't be the difference of the mean levels. A carrier counts as spread if under about half of it lies in a sphere of 15 atoms' volume. So small a cell can't hold a shallow, hydrogen-like state. A state with no unpaired electron is spin-restricted. Each method has its own state of each charge, which is the lowest that it found, except that one with a spread carrier has to be 0.7 eV lower to count, and one with a carrier trapped elsewhere 0.5 eV. Charges that weren't tried can be lower, as the film itself can trap further carriers. A bond is any contact within 0.45 Å of the covalent radii's sum that no third atom bridges at over 80°. Formation energies have the Fermi level at the method's own valence edge, and exchange atoms with fcc Au and fcc Al. They leave out what the glass itself gained, where undoing the defect shows a gain. If the Au held all the change, its formal valence would be the charge plus 3.", "charges_tried": ["+1", "0", "−1", "−2"], "sites": 6, "levels": [{"charges": "+1/0", "above_valence_edge_in_hse06_ev": {"mean": 0.51, "standard_deviation": 0.16, "sites": 6}, "below_conduction_edge_in_hse06_ev": {"mean": 3.0, "standard_deviation": 0.13, "sites": 6}, "above_valence_edge_by_site_in_hse06_ev": [0.67, 0.34, 0.56, 0.56, 0.3, 0.65], "above_valence_edge_where_all_carriers_are_on_or_beside_the_defect_in_hse06_ev": {"mean": 0.5, "standard_deviation": 0.18, "sites": 5}, "above_valence_edge_in_r2scan_ev": {"mean": 0.1, "standard_deviation": 0.16, "sites": 6}, "notes_on_hse06": ["At 2 of the 6 sites the spin changes on the atoms beside the Au, and hardly on the Au itself.", "At 1 of the 6 sites a carrier lies mainly on the film's atoms beyond the defect's first neighbours at charge +1, in a trap that the film has anyway or that the defect made."]}, {"charges": "0/−1", "above_valence_edge_in_hse06_ev": {"mean": 1.35, "standard_deviation": 0.3, "sites": 6}, "below_conduction_edge_in_hse06_ev": {"mean": 2.17, "standard_deviation": 0.21, "sites": 6}, "above_valence_edge_by_site_in_hse06_ev": [1.87, 1.01, 1.37, 1.46, 1.16, 1.21], "above_valence_edge_where_all_carriers_are_on_or_beside_the_defect_in_hse06_ev": {"mean": 1.39, "standard_deviation": 0.32, "sites": 5}, "above_valence_edge_in_r2scan_ev": {"mean": 0.79, "standard_deviation": 0.27, "sites": 6}, "notes_on_hse06": ["At 1 of the 6 sites a carrier lies mainly on the film's atoms beyond the defect's first neighbours at charge −1, in a trap that the film has anyway or that the defect made."]}, {"charges": "−1/−2", "above_valence_edge_in_hse06_ev": {"mean": 1.68, "standard_deviation": 0.38, "sites": 6}, "below_conduction_edge_in_hse06_ev": {"mean": 1.84, "standard_deviation": 0.33, "sites": 6}, "above_valence_edge_by_site_in_hse06_ev": [2.01, 1.56, 2.12, 1.8, 1.08, 1.52], "above_valence_edge_where_all_carriers_are_on_or_beside_the_defect_in_hse06_ev": {"mean": 1.8, "standard_deviation": 0.27, "sites": 5}, "above_valence_edge_in_r2scan_ev": {"mean": 1.19, "standard_deviation": 0.35, "sites": 6}, "notes_on_hse06": ["At 1 of the 6 sites a carrier lies mainly on the film's atoms beyond the defect's first neighbours at charge −1, in a trap that the film has anyway or that the defect made."]}, {"charges": "0/−2", "above_valence_edge_in_hse06_ev": {"mean": 1.51, "standard_deviation": 0.31, "sites": 6}, "below_conduction_edge_in_hse06_ev": {"mean": 2.0, "standard_deviation": 0.23, "sites": 6}, "above_valence_edge_by_site_in_hse06_ev": [1.94, 1.29, 1.75, 1.63, 1.12, 1.36], "above_valence_edge_in_r2scan_ev": {"mean": 0.99, "standard_deviation": 0.29, "sites": 6}}], "vertical_levels": [{"from_charge": "+1", "to_charge": "0", "above_valence_edge_in_hse06_ev": {"mean": 1.41, "standard_deviation": 0.32, "sites": 5}, "below_conduction_edge_in_hse06_ev": {"mean": 2.13, "standard_deviation": 0.34, "sites": 5}, "above_valence_edge_by_site_in_hse06_ev": [1.48, 1.0, null, 1.38, 1.29, 1.88], "notes_on_hse06": ["At 1 of the 6 sites there is no value, as a carrier lay away from the defect, the orbital nearest the gap wasn't the defect's, the changed state wasn't found on it, or a calculation failed. The mean leaves such sites out."]}, {"from_charge": "0", "to_charge": "+1", "above_valence_edge_in_hse06_ev": {"mean": -0.19, "standard_deviation": 0.04, "sites": 3}, "below_conduction_edge_in_hse06_ev": {"mean": 3.79, "standard_deviation": 0.08, "sites": 3}, "above_valence_edge_by_site_in_hse06_ev": [-0.14, -0.21, null, -0.22, null, null], "notes_on_hse06": ["At 3 of the 6 sites it lies within the valence band.", "At 3 of the 6 sites there is no value, as a carrier lay away from the defect, the orbital nearest the gap wasn't the defect's, the changed state wasn't found on it, or a calculation failed. The mean leaves such sites out."]}, {"from_charge": "0", "to_charge": "−1", "above_valence_edge_in_hse06_ev": {"mean": 2.48, "standard_deviation": 0.58, "sites": 6}, "below_conduction_edge_in_hse06_ev": {"mean": 1.03, "standard_deviation": 0.53, "sites": 6}, "above_valence_edge_by_site_in_hse06_ev": [3.39, 1.66, 2.25, 2.26, 2.69, 2.65]}, {"from_charge": "−1", "to_charge": "0", "above_valence_edge_in_hse06_ev": {"mean": 0.55, "standard_deviation": 0.32, "sites": 5}, "below_conduction_edge_in_hse06_ev": {"mean": 2.99, "standard_deviation": 0.24, "sites": 5}, "above_valence_edge_by_site_in_hse06_ev": [0.93, 0.31, 0.59, 0.78, null, 0.15], "notes_on_hse06": ["At 1 of the 6 sites there is no value, as a carrier lay away from the defect, the orbital nearest the gap wasn't the defect's, the changed state wasn't found on it, or a calculation failed. The mean leaves such sites out."]}, {"from_charge": "−1", "to_charge": "−2", "above_valence_edge_in_hse06_ev": {"mean": 2.7, "standard_deviation": 0.43, "sites": 5}, "below_conduction_edge_in_hse06_ev": {"mean": 0.84, "standard_deviation": 0.35, "sites": 5}, "above_valence_edge_by_site_in_hse06_ev": [3.27, 2.39, 2.83, 2.84, null, 2.16], "notes_on_hse06": ["At 1 of the 6 sites there is no value, as a carrier lay away from the defect, the orbital nearest the gap wasn't the defect's, the changed state wasn't found on it, or a calculation failed. The mean leaves such sites out."]}, {"from_charge": "−2", "to_charge": "−1", "above_valence_edge_in_hse06_ev": {"mean": 1.11, "standard_deviation": 0.23, "sites": 5}, "below_conduction_edge_in_hse06_ev": {"mean": 2.43, "standard_deviation": 0.24, "sites": 5}, "above_valence_edge_by_site_in_hse06_ev": [1.24, 0.88, 1.42, 1.13, null, 0.9], "notes_on_hse06": ["At 1 of the 6 sites there is no value, as a carrier lay away from the defect, the orbital nearest the gap wasn't the defect's, the changed state wasn't found on it, or a calculation failed. The mean leaves such sites out."]}], "u_by_charge_in_hse06_ev": {"0": {"mean": 0.92, "standard_deviation": 0.26, "sites": 3}, "−1": {"mean": 0.41, "standard_deviation": 0.24, "sites": 5}}, "states_in_hse06": [{"charge": "+1", "sites_by_where_its_carriers_lie": {"on or beside the defect": 5, "some trapped elsewhere in the film": 1}, "sites_where_it_is_the_lowest_of_the_charges_tried_somewhere_in_the_gap": 6, "sites_by_unpaired_electrons": {"1": 6}, "sites_by_element_with_most_spin": {"N": 6}, "the_guests_spin_and_bonds_are_of": "the 5 of these sites with no carrier elsewhere", "spin_on_the_added_Au_where_the_state_has_unpaired_electrons": {"mean": 0.17, "standard_deviation": 0.05, "sites": 5}, "bonds_of_the_added_Au": {"N": {"mean_number": 4.4, "mean_length_angstrom": 2.13}}, "formation_energy_in_r2scan_ev": {"mean": 7.04, "standard_deviation": 0.88, "sites": 6}}, {"charge": "0", "sites_by_where_its_carriers_lie": {"on or beside the defect": 6}, "sites_where_it_is_the_lowest_of_the_charges_tried_somewhere_in_the_gap": 6, "sites_by_unpaired_electrons": {"0": 5, "2": 1}, "sites_by_element_with_most_spin": {"Au": 1}, "spin_on_the_added_Au_where_the_state_has_unpaired_electrons": {"mean": 0.57, "sites": 1}, "bonds_of_the_added_Au": {"N": {"mean_number": 4.0, "mean_length_angstrom": 2.12}}, "formation_energy_in_r2scan_ev": {"mean": 7.14, "standard_deviation": 0.91, "sites": 6}}, {"charge": "−1", "sites_by_where_its_carriers_lie": {"on or beside the defect": 5, "some trapped elsewhere in the film": 1}, "sites_where_it_is_the_lowest_of_the_charges_tried_somewhere_in_the_gap": 5, "sites_by_unpaired_electrons": {"1": 6}, "sites_by_element_with_most_spin": {"N": 3, "Au": 3}, "the_guests_spin_and_bonds_are_of": "the 5 of these sites with no carrier elsewhere", "spin_on_the_added_Au_where_the_state_has_unpaired_electrons": {"mean": 0.33, "standard_deviation": 0.04, "sites": 5}, "bonds_of_the_added_Au": {"N": {"mean_number": 3.4, "mean_length_angstrom": 2.16}, "Al": {"mean_number": 0.4, "mean_length_angstrom": 2.52}}, "formation_energy_in_r2scan_ev": {"mean": 7.93, "standard_deviation": 1.01, "sites": 6}}, {"charge": "−2", "sites_by_where_its_carriers_lie": {"on or beside the defect": 6}, "sites_where_it_is_the_lowest_of_the_charges_tried_somewhere_in_the_gap": 6, "sites_by_unpaired_electrons": {"0": 6}, "bonds_of_the_added_Au": {"N": {"mean_number": 2.8, "mean_length_angstrom": 2.17}, "Al": {"mean_number": 0.8, "mean_length_angstrom": 2.48}}, "formation_energy_in_r2scan_ev": {"mean": 9.12, "standard_deviation": 1.2, "sites": 6}}], "film": {"cells": 6, "atoms_in_a_cell": {"Al": 54, "N": 54}, "atoms_of_all_its_cells_by_number_of_bonds_in_r2scan": {"Al": {"3": 6, "4": 301, "5": 17}, "N": {"3": 14, "4": 291, "5": 19}}, "density_in_r2scan_rvv10_g_per_cm3": 3.12, "static_dielectric_constant_in_r2scan": 9.81, "electronic_dielectric_constant_in_r2scan": 4.37, "gap_in_hse06_ev": 3.52, "gap_in_r2scan_ev": 2.77, "cells_found_to_trap_one_hole_stably_with_nothing_added_in_hse06": "6 of 6", "level_of_that_hole_above_valence_edge_in_hse06_ev": {"mean": 0.6, "standard_deviation": 0.09, "sites": 6}, "cells_found_to_trap_one_electron_stably_with_nothing_added_in_hse06": "5 of 6", "level_of_that_electron_above_valence_edge_in_hse06_ev": {"mean": 3.32, "standard_deviation": 0.23, "sites": 6}}, "run_times": ["a batch of r²SCAN relaxations in our DFT code, 115 runs (108 atoms): 9 to 493 s each on 16 vCPUs (AMD EPYC, Intel Xeon).", "a batch of r²SCAN single points in our DFT code, 6 runs (108 atoms): 7 to 10 s each on 16 vCPUs (AMD EPYC).", "a batch of HSE06 relaxations in our DFT code, 37 runs (108 atoms): 32 to 1,872 s each on 16 vCPUs (AMD EPYC).", "a batch of HSE06 single points in our DFT code, 12 runs (108 atoms): 16 to 527 s each on 16 vCPUs (AMD EPYC)."]}